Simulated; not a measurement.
{"formula": "MgTi4InC2", "space_group": "P-6m2", "property": "orbital make-up of the electronic states", "method": {"name": "r²SCAN, with Löwdin's projections of the states", "program": "our DFT code", "known_error": "In our tests on 61 crystals, our DFT code and VASP agreed within 0.05 eV on a centre and 1 point on a share nine times in ten, but another choice of orbitals often changes a share by 10 to 60% of itself, and typically moves a centre by 0.1 eV, or by 0.3 for an early metal's d and 0.7 for a metal's p."}, "notes": ["Our DFT code projects the states on free atoms' orbitals, made orthogonal by Löwdin's method, and our own script averages over energy, so counts and shares are approximate.", "A shell's centre is the mean energy of the middle 80% of its filled states, over all its element's atoms, and its marks are the means around their 10% and 90% points. Its count includes its share of the bonds, so a formally empty shell has one too.", "Energies are from the Fermi level, and states are counted down to −17 eV. A shell may have gaps between its marks, so its centre is a mean and needn't be a level. Weight in a distant band can pull a mark far out, and the centre too.", "Densities of states are of both spins, and are converged to about 5%, except beside narrow peaks and in dips. Those at the Fermi level are averaged over about 0.1 eV, so beside a steep edge they take in its tail.", "The rest of the states lies in shells that aren't named, such as most elements' outer s, or in no orbital, as between the atoms. Most metals' empty p shells aren't projected on, so their neighbours' counts and shares take in part of that weight.", "These states are calculated without spin–orbit coupling, which would split In 5p."], "values": {"filled_shells": {"Ti 3d": {"electrons_per_atom": 2.8, "centre_eV": -2.06, "lower_mark_eV": -6.1, "upper_mark_eV": -0.3}, "In 5s": {"electrons_per_atom": 1.2, "centre_eV": -5.46, "lower_mark_eV": -8.6, "upper_mark_eV": -1.9}, "In 5p": {"electrons_per_atom": 2.3, "centre_eV": -2.87, "lower_mark_eV": null, "upper_mark_eV": -0.9}, "C 2p": {"electrons_per_atom": 3.4, "centre_eV": -3.47, "lower_mark_eV": -4.8, "upper_mark_eV": -2.5}}, "states_at_the_fermi_level_per_eV_per_atom": 0.45, "mean_states_per_eV_per_atom_in_ranges_from_the_fermi_level": {"−1.5 to 0 eV": 0.68, "−0.3 to 0 eV": 0.67, "0 to 0.3 eV": 0.42, "0 to 1.5 eV": 0.55}, "shares_at_the_fermi_level_percent": {"Ti 3d": 75, "In 5p": 4, "C 2p": 3, "In 5s": 1, "the rest": 18}, "states_at_the_fermi_level_per_eV_per_atom_of_its_element": {"Ti 3d": 0.68, "In 5s": 0.033, "In 5p": 0.14, "C 2p": 0.049}}, "structure": {"cell": {"a": 3.111, "c": 14.558}, "sites": [["Mg", "1a", 0, 0, 0], ["Ti", "2g", 0, 0, 0.3327], ["Ti", "2h", "1/3", "2/3", 0.1793], ["In", "1d", "1/3", "2/3", 0.5], ["C", "2i", "2/3", "1/3", 0.2562]], "relaxed_in": "r²SCAN", "starting_structure": "a calculated one from the Open Quantum Materials Database"}, "ground_state": {"method": "r²SCAN", "program": "our DFT code", "energy_above_hull_meV_per_atom": 21, "magnetic_order": "none"}, "notes_on_the_results": {"notes": ["Part of In 5p lies far down, among the s bands, which pull its lower mark down to −7.2 eV, so that isn't given as a value.", "Within 1.5 eV of the Fermi level the density of states, per eV and atom and averaged over about 0.1 eV, is highest (0.85) at −1.00 eV. It stays above half of that from −1.48 to +0.18 eV. Within 1.5 eV of the Fermi level it is lowest (0.38) at +0.30 eV."]}, "run_times": {"this_property": ["Our DFT code, r²SCAN single point with density of states (8 atoms, 507 k-points, 2,880-point k-mesh for the density of states): 44 s on 4 vCPUs (AMD EPYC)."]}}